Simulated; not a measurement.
{"formula": "Sc4RuSb", "space_group": "P2_1/m", "property": "orbital make-up of the electronic states", "method": {"name": "r²SCAN, with Löwdin's projections of the states", "program": "our DFT code", "known_error": "In our tests on 61 crystals, our DFT code and VASP agreed within 0.05 eV on a centre and 1 point on a share nine times in ten, but another choice of orbitals often changes a share by 10 to 60% of itself, and typically moves a centre by 0.1 eV, or by 0.3 for an early metal's d and 0.7 for a metal's p."}, "notes": ["Our DFT code projects the states on free atoms' orbitals, made orthogonal by Löwdin's method, and our own script averages over energy, so counts and shares are approximate.", "A shell's centre is the mean energy of the middle 80% of its filled states, over all its element's atoms, and its marks are the means around their 10% and 90% points. Its count includes its share of the bonds, so a formally empty shell has one too.", "Energies are from the Fermi level, and states are counted down to −12 eV, or −17 for Sc 3d, Sb 5s and Sb 5p. A shell may have gaps between its marks, so its centre is a mean and needn't be a level. Weight in a distant band can pull a mark far out, and the centre too.", "Densities of states are of both spins, and are converged to about 5%, except beside narrow peaks and in dips. Those at the Fermi level are averaged over about 0.1 eV, so beside a steep edge they take in its tail.", "The rest of the states lies in shells that aren't named, such as most elements' outer s, or in no orbital, as between the atoms. Most metals' empty p shells aren't projected on, so their neighbours' counts and shares take in part of that weight.", "The d shell of Sc is wide enough to take in part of the neighbours' states, so its weight in the filled states and at the Fermi level can be too high.", "These states are calculated without spin–orbit coupling, which would split Sb 5p.", "The remaining notes are on the crystal's structure and ground state.", "r²SCAN can give a metal moments that are too large, or that the real one lacks, and can choose the wrong order."], "values": {"filled_shells": {"Sc 3d": {"electrons_per_atom": 1.9, "centre_eV": -1.85, "lower_mark_eV": -3.9, "upper_mark_eV": -0.3}, "Ru 4d": {"electrons_per_atom": 7.5, "centre_eV": -2.49, "lower_mark_eV": -3.2, "upper_mark_eV": -1.6}, "Sb 5s": {"electrons_per_atom": 1.6, "centre_eV": -10.25, "lower_mark_eV": -10.7, "upper_mark_eV": -8.1}, "Sb 5p": {"electrons_per_atom": 4.0, "centre_eV": -3.54, "lower_mark_eV": -5.0, "upper_mark_eV": -1.9}}, "states_at_the_fermi_level_per_eV_per_atom": 0.57, "mean_states_per_eV_per_atom_in_ranges_from_the_fermi_level": {"−1.5 to 0 eV": 0.57, "−0.3 to 0 eV": 0.46, "0 to 0.3 eV": 0.89, "0 to 1.5 eV": 1.18}, "shares_at_the_fermi_level_percent": {"Sc 3d": 75, "Ru 4d": 7, "Sb 5p": 2, "the rest": 16}, "states_at_the_fermi_level_per_eV_per_atom_of_its_element": {"Sc 3d": 0.64, "Ru 4d": 0.24, "Sb 5s": 0.012, "Sb 5p": 0.074}}, "structure": {"cell": {"a": 5.248, "b": 6.109, "c": 8.055, "beta": 99.63}, "sites": [["Sc", "2e", 0.1373, 0.25, 0.0571], ["Sc", "2e", 0.7815, 0.25, 0.6561], ["Sc", "4f", 0.3193, 0.509, 0.752], ["Ru", "2e", 0.6282, 0.25, 0.9621], ["Sb", "2e", 0.2258, 0.25, 0.4261]], "relaxed_in": "r²SCAN", "starting_structure": "a calculated one from the Alexandria database"}, "ground_state": {"method": "r²SCAN", "program": "our DFT code", "energy_above_hull_meV_per_atom": 68, "magnetic_order": "antiferromagnetic"}, "notes_on_the_results": {"notes": ["Within 1.5 eV of the Fermi level the density of states, per eV and atom and averaged over about 0.1 eV, is highest (1.43) at +0.75 eV. Within 1.5 eV of the Fermi level it is lowest (0.41) at −1.40 eV."]}, "run_times": {"this_property": ["Our DFT code, r²SCAN single point with density of states (24 atoms, 126 k-points, 715-point k-mesh for the density of states, spin-polarised): 3.3 min on 16 vCPUs (AMD EPYC)."]}}